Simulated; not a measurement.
{"material": "amorphous As₅Se₉₅", "family": "selector and phase-change alloys", "design": {"base": "Se", "second": "As", "second_percent": 5, "third": null, "third_percent": 0, "fourth": null, "fourth_percent": 0}, "nominal_atomic_percent": {"As": 5.0, "Se": 95.0}, "method": "One cell of this glass, which learned potentials quenched from the melt and DFT then relaxed. One cell's values scatter about the glass's. The melts were cooled under a load, which was chosen to bring six trial glasses near their measured densities. So fast a quench leaves more disorder than a real glass has, and the composition may really crystallise or unmix. VASP then calculated the cells in r²SCAN+rVV10 at one k-point, without spin. A cell counts as relaxed if no force is over 0.15 eV/Å. A learned potential proposes how the ions follow a strain or a field, and directions in which it slides are pinned. That can leave one cell's modulus a fifth too high. The moduli are Voigt's averages, an upper bound. Neighbours are counted within 0.4 Å of the sum of their covalent radii but not across four-membered rings, and their means are over the atoms. The mean bond length averages each kind of bond's median. The formation energy is from the elements' crystals and molecules, whose runs had their own cutoff and k-meshes, with no correction. The electrons' responses are plain r²SCAN's. The spectrum is of independent electrons on a finer mesh, with the empty bands raised by HSE06's shift. Tauc's line is fitted where α is 100,000 to 400,000 per cm. The index is at 1550 nm, from that spectrum alone. The index leaves out the defects' absorption, below the Tauc gap or under 0.25 eV in r²SCAN. A nearly gapless cell's index can be a fifth from the others'.", "check_against_measurements": {"summary": "Against measurements on chalcogenide films and glasses, this method's mean error, and its root-mean-square error in a change, were: density 3% low and 4% (32 cases, and 1 with no value); Young's modulus 14% low and 20% (32 cases); index 7% high and 11% (18 cases); dielectric constant κ 4% high and 24% (8 cases, and 2 with no value); Tauc gap 22% low and 29% (27 cases). Over amorphous materials of all sorts, they were 1% high and 2% for 50 bond lengths, and 1% high and 13% for 53 coordination numbers. Between like materials the Tauc gap did no better than predicting no change. There were too few cases to judge dielectric constant κ. No formation energy or thermal conductivity was compared.", "properties": {"density": {"bar": "met", "least_change_taken_as_resolved": "10%"}, "Young's modulus": {"bar": "missed, with an error in a change of 20%, against a bar of 13% and 44% for predicting no change", "least_change_taken_as_resolved": "22%"}, "refractive index": {"bar": "missed, with an error in a change of 11%, against a bar of 3.5% and 22% for predicting no change", "least_change_taken_as_resolved": "13%"}, "mean bond length": {"bar": "missed, with an error in a change of 2.7% among films, against a bar of 2% and 22% for predicting no change", "least_change_taken_as_resolved": "4%"}, "mean coordination number": {"bar": "missed, with an error in a change of 13% (15% among films), against a bar of 10% and 69% for predicting no change", "least_change_taken_as_resolved": "17%"}}, "failed": {"Tauc gap, between like materials": "an error in a change of 29%, against a bar of 9% and 24% for predicting no change"}}, "atoms_in_the_cell": {"As": 6, "Se": 95}, "density_g_per_cm3": 4.262, "youngs_modulus_gpa": 11.876, "mean_coordination": 2.059, "mean_bond_length_angstrom": 2.371, "formation_energy_ev_per_atom": 0.079, "bulk_modulus_gpa": 11.082, "shear_modulus_gpa": 4.494, "failures": [], "structure_from_the_learned_potential": {"cubic_cell_side_angstrom": 14.614, "positions_angstrom": {"As": [[1.786, 2.799, 3.688], [5.317, 11.798, 7.134], [8.816, 3.825, 0.153], [1.397, 10.41, 12.683], [9.296, 4.584, 4.215], [10.278, 2.875, 9.091]], "Se": [[1.633, 6.266, 0.864], [10.58, 0.018, 4.667], [1.19, 2.161, 8.752], [7.621, 13.899, 12.651], [2.387, 7.16, 13.438], [0.769, 7.423, 4.222], [3.64, 10.676, 11.71], [4.519, 3.169, 7.764], [5.207, 11.389, 0.191], [13.149, 1.995, 6.511], [8.145, 6.557, 3.446], [5.229, 0.717, 4.49], [12.83, 6.818, 0.678], [5.86, 8.012, 1.492], [5.41, 4.394, 4.321], [10.072, 10.38, 10.076], [3.911, 8.673, 10.517], [3.948, 5.95, 5.252], [8.328, 11.199, 6.434], [13.547, 8.895, 3.822], [8.649, 6.205, 14.492], [14.282, 13.971, 4.168], [14.138, 3.457, 3.283], [5.07, 13.259, 3.451], [7.308, 1.409, 3.509], [8.712, 7.573, 8.738], [6.991, 13.138, 5.957], [6.646, 6.841, 11.383], [3.903, 9.037, 8.177], [11.471, 8.659, 0.306], [4.239, 5.214, 8.882], [2.036, 12.629, 8.217], [2.991, 11.808, 1.056], [3.377, 4.799, 1.441], [10.054, 3.501, 2.171], [4.267, 8.932, 3.082], [12.912, 9.922, 8.067], [5.029, 5.114, 11.124], [0.852, 12.663, 11.984], [11.996, 1.04, 11.509], [4.966, 9.15, 14.25], [11.03, 0.51, 2.325], [11.939, 13.016, 1.886], [5.005, 8.076, 5.072], [6.795, 1.299, 1.248], [14.332, 10.497, 2.269], [0.882, 7.299, 6.556], [7.982, 5.528, 7.67], [13.16, 4.377, 10.093], [13.825, 3.781, 13.358], [11.327, 5.893, 4.459], [5.126, 1.32, 11.152], [9.511, 14.081, 9.392], [12.368, 9.787, 13.045], [5.372, 14.456, 13.034], [13.87, 13.093, 13.675], [0.282, 0.376, 0.14], [8.642, 5.897, 12.118], [2.569, 2.589, 1.409], [9.817, 11.231, 4.645], [6.485, 3.54, 0.651], [14.283, 7.382, 10.999], [12.005, 5.129, 13.706], [1.008, 12.063, 3.378], [7.797, 10.365, 10.735], [1.572, 0.604, 4.727], [7.806, 11.532, 12.765], [10.326, 2.686, 11.517], [11.241, 8.723, 11.261], [11.39, 4.98, 8.675], [8.377, 12.268, 1.542], [12.977, 13.471, 7.945], [12.043, 8.114, 6.907], [13.943, 3.989, 5.575], [8.489, 10.347, 2.914], [0.552, 4.425, 8.896], [1.543, 6.023, 11.574], [8.05, 3.819, 9.261], [1.301, 1.529, 11.003], [13.339, 2.042, 0.42], [10.767, 13.649, 11.325], [3.676, 13.946, 1.573], [10.242, 7.721, 3.327], [10.637, 12.968, 7.66], [3.431, 14.05, 9.49], [10.879, 2.011, 5.804], [6.336, 3.315, 6.287], [9.687, 8.385, 6.786], [13.443, 11.717, 6.494], [10.363, 12.154, 0.337], [0.458, 9.544, 10.633], [3.264, 2.528, 11.859], [1.742, 9.355, 7.352], [3.323, 12.799, 6.245], [5.402, 12.742, 9.349]]}}, "structure_relaxed_by_dft": {"cubic_cell_side_angstrom": 14.578, "positions_angstrom": {"As": [[1.552, 2.81, 3.67], [5.333, 11.751, 6.858], [8.649, 3.802, 0.15], [1.493, 10.397, 12.646], [9.153, 4.555, 4.342], [10.36, 2.931, 9.071]], "Se": [[1.504, 6.249, 0.848], [10.315, 0.005, 4.444], [1.213, 2.039, 8.566], [7.751, 13.87, 12.628], [2.395, 7.126, 13.426], [0.846, 7.445, 4.155], [3.758, 10.607, 11.625], [4.646, 3.173, 7.854], [5.203, 11.272, 0.271], [12.854, 1.955, 6.419], [7.825, 6.449, 3.718], [4.93, 0.795, 4.331], [12.795, 6.78, 0.82], [5.953, 7.852, 1.444], [5.508, 4.35, 4.449], [10.277, 10.404, 10.131], [3.974, 8.64, 10.415], [4.026, 5.922, 5.384], [8.398, 11.861, 6.752], [13.539, 8.892, 3.873], [8.831, 6.191, 14.5], [14.118, 13.885, 4.153], [13.848, 3.376, 3.217], [4.861, 13.313, 3.292], [7.015, 1.575, 3.408], [8.733, 7.602, 8.84], [6.866, 13.438, 5.898], [6.712, 6.84, 11.477], [3.911, 8.985, 8.063], [11.425, 8.602, 0.367], [4.415, 5.26, 8.936], [2.005, 12.466, 8.286], [2.909, 11.676, 0.964], [3.249, 4.871, 1.614], [9.655, 3.306, 2.254], [4.194, 8.639, 2.901], [12.964, 9.854, 8.039], [5.12, 5.1, 11.182], [1.033, 12.685, 11.983], [12.256, 1.003, 11.278], [5.101, 9.057, 14.161], [10.997, 0.487, 2.168], [11.92, 12.952, 1.806], [4.934, 8.088, 5.007], [6.458, 1.423, 1.119], [14.218, 10.436, 2.222], [0.873, 7.144, 6.484], [8.007, 5.571, 7.748], [13.302, 4.327, 10.062], [14.009, 3.826, 13.329], [11.115, 5.977, 4.341], [5.273, 1.349, 10.985], [9.66, 13.903, 9.452], [12.425, 9.777, 13.156], [5.496, 14.455, 12.878], [13.923, 13.059, 13.615], [0.277, 0.314, 0.263], [8.774, 5.948, 12.151], [2.488, 2.65, 1.436], [9.648, 11.17, 4.817], [6.262, 3.669, 0.517], [14.268, 7.406, 10.98], [12.143, 5.121, 13.695], [0.941, 12.087, 3.203], [7.967, 10.385, 10.671], [1.394, 0.595, 4.73], [7.773, 11.507, 12.707], [10.57, 2.609, 11.467], [11.31, 8.708, 11.351], [11.493, 5.065, 8.755], [8.262, 12.493, 1.778], [13.309, 13.368, 8.085], [11.901, 8.186, 6.816], [13.554, 3.987, 5.478], [8.061, 10.625, 3.218], [0.681, 4.329, 8.783], [1.562, 6.042, 11.516], [8.135, 3.886, 9.368], [1.4, 1.363, 10.798], [13.309, 2.024, 0.282], [11.047, 13.541, 11.285], [3.551, 13.865, 1.321], [9.85, 7.673, 3.234], [10.925, 13.044, 7.603], [3.566, 13.845, 9.398], [10.595, 1.942, 5.652], [6.48, 3.267, 6.402], [9.561, 8.588, 6.903], [13.576, 11.672, 6.52], [10.132, 11.996, 0.501], [0.517, 9.571, 10.615], [3.328, 2.424, 11.682], [1.663, 9.157, 7.406], [3.137, 12.605, 6.228], [5.428, 12.412, 9.187]]}}, "run_times": ["melt and quench on a learned NEP in LAMMPS, and an anneal on PET-MAD-S 1.6, 6 runs (97 to 101 atoms): 695 to 1,061 s each on 4 vCPUs (AMD EPYC, Intel Xeon).", "r²SCAN+rVV10 relaxation in VASP, 6 runs (97 to 101 atoms): 593 to 2,149 s each on 16 vCPUs (AMD EPYC, Intel Xeon).", "r²SCAN response to a field in VASP, with no result: 86 s on 16 vCPUs (AMD EPYC).", "r²SCAN+rVV10 elastic constants in VASP, 6 runs (97 to 101 atoms): 601 to 984 s each on 16 vCPUs (AMD EPYC, Intel Xeon).", "HSE06 levels in VASP, 4 runs (97 to 101 atoms): 162 to 250 s each on 16 vCPUs (AMD EPYC).", "r²SCAN optical spectrum in VASP, 4 runs (97 to 101 atoms): 402 to 735 s each on 16 vCPUs (AMD EPYC, Intel Xeon).", "r²SCAN response to a field in VASP, 3 runs (97 to 101 atoms): 1,204 to 2,682 s each on 16 vCPUs (AMD EPYC, Intel Xeon).", "r²SCAN+rVV10 force constants in VASP, with no result: 248 s on 16 vCPUs (AMD EPYC).", "r²SCAN+rVV10 force constants in VASP, 2 runs (97 to 101 atoms): 456 to 693 s each on 16 vCPUs (AMD EPYC)."]}